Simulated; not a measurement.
{"formula": "Na5Al3F14", "space_group": "P4/mnc", "property": "relaxed structure and ground state", "method": {"name": "PBE", "program": "VASP 6.6.1", "in_general": "The crystal is relaxed with density functional theory in VASP, a plane-wave PAW code, using PBE, a GGA functional, with spin. DFT starts from a learned potential's guess (PET-MAD or PET-OMat) where that lies near the starting structure, and from the starting structure too where the guess goes far. A few collinear magnetic orders are tried wherever a moment survives, and the relaxation keeps the starting symmetry unless such an order lowers it. All this is at 0 K, for perfectly ordered crystals, without zero-point energy, spin–orbit coupling, a Hubbard U or long-range dispersion forces. VASP gives the energies, forces and stresses, and our own optimiser moves the atoms and the cell, with the stress corrected for the finite cutoff."}, "values": {"volume_Å3_per_atom": 12.24, "density_g_per_cm3": 2.85, "formation_energy_eV_per_atom": -3.226, "band_gap_eV": 6.52, "least_direct_gap_eV": 6.55, "magnetic_order": "none"}, "structure": {"cell": {"a": 7.138, "c": 10.575}, "sites": [["Na", "2a", 0, 0, 0], ["Na", "8g", 0.2259, 0.7259, 0.25], ["Al", "2b", 0, 0, 0.5], ["Al", "4c", 0, 0.5, 0], ["F", "4e", 0, 0, 0.3289], ["F", "8h", 0.2521, 0.5615, 0], ["F", "16i", 0.0335, 0.3202, 0.12]], "relaxed_in": "PBE", "starting_structure": "a measured one from the Crystallography Open Database", "before_relaxation": {"space_group": "P4/mnc", "cell": {"a": 7.014, "c": 10.402}, "sites": [["Na", "2a", 0, 0, 0], ["Na", "8g", 0.2232, 0.7232, 0.25], ["Al", "2b", 0, 0, 0.5], ["Al", "4c", 0, 0.5, 0], ["F", "4e", 0, 0, 0.3289], ["F", "8h", 0.2523, 0.5642, 0], ["F", "16i", 0.0364, 0.3206, 0.1198]]}}, "measured": ["Measured at an unlisted temperature: a = 7.014 Å and c = 10.402 Å (Jacoboni et al., Journal of Solid State Chemistry, 1981; COD 9012139). The relaxed volume is 5.3% larger. In the measured cell, the relaxed fractional coordinates put every atom within 0.03 Å of its measured place."], "notes_on_the_results": {"notes": ["Relaxed Na₅Al₃F₁₄: space group P4/mnc, 44 atoms in the primitive cell, 12.24 Å³ per atom, 2.85 g/cm³", "Neighbours: Na1 has 8 F at 2.62 Å [distorted NaF₈ cube]. Na2 has 8 F (4 at 2.30 to 2.33 and 4 at 2.67 to 2.90 Å). Al1 and Al2 have 6 F at 1.81 to 1.85 Å [AlF₆ octahedron]. F1 has 1 Al at 1.81 Å and 4 Na at 2.67 Å. F2 has 2 Al at 1.82 and 1.85 Å (152° apart) and 2 Na at 2.90 Å. F3 has 1 Al at 1.82 Å and 3 Na (1 at 2.30, 1 at 2.33 and 1 at 2.62 Å). The shortest Na–Al distance is 3.49 Å, Al–Al 3.57 Å and Na–Na 3.59 Å.", "Formation energy: −3.226 eV per atom, from bcc Na (space group Im-3m), fcc Al (space group Fm-3m) and F₂ molecules.", "Magnetism: no moments survive from a start with parallel spins.", "Band gap (PBE): 6.52 eV, indirect, from M to Γ. The least direct gap is 6.55 eV, at Γ."]}, "run_times": {"this_calculation": ["The learned potential PET-MAD, first guess at the structure, which DFT may not use (44 atoms): 10 s on 4 vCPUs (Intel Xeon).", "VASP, PBE single point, 2 runs (44 atoms): 2.0 min (36 k-points) and 3.0 min (18 k-points, spin-polarised, light settings) on 32 vCPUs.", "The learned potential PET-OMat, finite-difference Hessian to precondition DFT's relaxation (44 atoms): 11 s on 4 vCPUs (Intel Xeon).", "VASP, PBE relaxation (44 atoms, 18 k-points, 4 steps): 4.5 min on 32 vCPUs (AMD EPYC).", "VASP, PBE single point with band energies (44 atoms, 36 k-points, bands at 36 k-points): 4.6 min on 32 vCPUs (AMD EPYC).", "Together these used 7.5 vCPU-hours."]}}